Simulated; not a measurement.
{"formula": "GdZnAsO", "space_group": "P4/nmm", "property": "infrared spectrum", "method": {"name": "r²SCAN, from the harmonic vibrations at Γ and the Born charges, with those charges from Berry phases, and with the electronic permittivity in HSE06", "program": "dft", "known_error": "In our tests of r²SCAN on 200 measured infrared and Raman lines of 41 crystals, half of the frequencies were within 1.6% and nine in ten within 7%, soft ones worst, but no intensity was compared with a measurement; none of those tests was on a magnet."}, "notes": ["In our tests HSE06's electronic permittivity was 5% below the measured one in MnO, and 7 to 25% below PBEsol+U's in four oxides.", "By symmetry, the optical modes are 2A1g + 2B1g + 4Eg, seen in Raman spectra alone; and 3A2u + 3Eu, seen in infrared spectra alone.", "Only a few kinds of bond are examined in naming a mode's motion, so it may also stretch others.", "The lines are at their harmonic, transverse frequencies. Stability away from Γ wasn't calculated. Intensities are areas, averaged over directions and for a mole of the formula as it's written. A relative one has the largest as 100, and is null where symmetry forbids the line. Brackets give the direction of the field that is absorbed. Only the main shares of the kinetic energy are given.", "The remaining notes are on the crystal's structure and ground state.", "The gap in r²SCAN is typically 20 to 30% too narrow, by our tests.", "r²SCAN can choose the wrong magnetic order, or give one to a crystal that really has none."], "structure": {"origin_choice": 2, "cell": {"a": 3.967, "c": 8.923}, "sites": [["Gd", "2c", 0.25, 0.25, 0.3738], ["Zn", "2a", 0.75, 0.25, 0], ["As", "2c", 0.25, 0.25, 0.822], ["O", "2b", 0.75, 0.25, 0.5]], "relaxed_in": "r²SCAN", "starting_structure": "a calculated one from the Materials Project"}, "values": {"infrared_active_lines": 6, "strongest_line_cm-1": 335, "its_intensity_km_per_mol": 1417, "total_intensity_km_per_mol": 3077, "highest_polar_longitudinal_frequency_cm-1": 547, "lines": [{"frequency_cm-1": 50, "symmetry": "Eu (⊥ c)", "relative_intensity": 3, "raman_active": false, "kinetic_energy": "Gd 41%, Zn 35%, As 21%"}, {"frequency_cm-1": 88, "symmetry": "A2u (∥ c)", "relative_intensity": 4, "raman_active": false, "kinetic_energy": "Gd 44%, As 34%, Zn 21%"}, {"frequency_cm-1": 97, "symmetry": "Eg", "relative_intensity": null, "raman_active": true, "kinetic_energy": "As 55%, Zn 28%, Gd 17%"}, {"frequency_cm-1": 118, "symmetry": "Eg", "relative_intensity": null, "raman_active": true, "kinetic_energy": "Gd 83%"}, {"frequency_cm-1": 124, "symmetry": "B1g", "relative_intensity": null, "raman_active": true, "kinetic_energy": "Zn 100%"}, {"frequency_cm-1": 151, "symmetry": "Eu (⊥ c)", "relative_intensity": 35, "raman_active": false, "kinetic_energy": "As 55%, Zn 44%"}, {"frequency_cm-1": 174, "symmetry": "A1g", "relative_intensity": null, "raman_active": true, "kinetic_energy": "Gd 93%"}, {"frequency_cm-1": 188, "symmetry": "Eg", "relative_intensity": null, "raman_active": true, "kinetic_energy": "Zn 66%, As 34%"}, {"frequency_cm-1": 198, "symmetry": "A1g", "relative_intensity": null, "raman_active": true, "kinetic_energy": "As 93%"}, {"frequency_cm-1": 225, "symmetry": "A2u (∥ c)", "relative_intensity": 11, "raman_active": false, "kinetic_energy": "Zn 58%, As 39%"}, {"frequency_cm-1": 335, "symmetry": "Eu (⊥ c)", "relative_intensity": 100, "raman_active": false, "kinetic_energy": "O 92%", "motion": "stretches Gd–O"}, {"frequency_cm-1": 344, "symmetry": "B1g", "relative_intensity": null, "raman_active": true, "kinetic_energy": "O 100%", "motion": "stretches Gd–O"}, {"frequency_cm-1": 445, "symmetry": "A2u (∥ c)", "relative_intensity": 64, "raman_active": false, "kinetic_energy": "O 91%", "motion": "stretches Gd–O"}, {"frequency_cm-1": 485, "symmetry": "Eg", "relative_intensity": null, "raman_active": true, "kinetic_energy": "O 100%", "motion": "stretches Gd–O"}]}, "ground_state": {"method": "r²SCAN", "program": "dft", "energy_above_hull_meV_per_atom": 0, "magnetic_order": "antiferromagnetic"}, "notes_on_the_results": {"notes": ["The Born charges, as means over directions and each element's atoms, are 4.80 for Gd, 1.59 for Zn, −2.96 for As and −3.43 for O. A line's dipole needn't follow from the mean Born charges, since their principal values run from 0.88 to 1.94 for Zn and from −3.42 to −2.03 for As."]}, "run_times": {"this_property": ["r²SCAN finite-difference Γ-point phonons with their ground state (8 atoms, 192 k-points, spin-polarised): 2.3 min on 16 vCPUs (AMD EPYC).", "r²SCAN single point with Berry-phase polarisation, 5 runs (8 atoms, 500 k-points, spin-polarised): 33 to 42 s each on 4 vCPUs (AMD EPYC), summing to 3.3 min.", "r²SCAN single point with Berry-phase polarisation, 6 runs (8 atoms, 500 k-points, spin-polarised): 21 to 43 s each on 16 vCPUs (AMD EPYC), summing to 3.0 min.", "HSE06 single point (8 atoms, 64 k-points, spin-polarised): 40 s on 16 vCPUs (AMD EPYC).", "HSE06 DFPT permittivity and Born charges with their ground state (8 atoms, 64 k-points, 1,296-point k-mesh for the field's response in a reduced basis, 3×3×3 k-mesh for the exact exchange in that response, spin-polarised): 63 min on 32 vCPUs (Intel Xeon).", "Together these used 35 vCPU-hours."]}}